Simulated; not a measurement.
{"formula": "Cs4PbBr6", "space_group": "R-3c", "property": "relaxed structure and ground state", "method": {"name": "HSEsol", "program": "dft", "in_general": "The crystal is relaxed with density functional theory in a plane-wave PAW code, using HSEsol, a hybrid of PBEsol with a quarter of exact exchange at short range, with spin. DFT starts from a learned potential's guess (PET-MAD or PET-OMat) where that lies near the starting structure, and from the starting structure too where the guess goes far. A few collinear magnetic orders are tried wherever a moment survives, and the relaxation keeps the starting symmetry unless such an order lowers it. All this is at 0 K, for perfectly ordered crystals, without zero-point energy, spin–orbit coupling, a Hubbard U or long-range dispersion forces. Here r²SCAN relaxes each crystal first and searches its magnetic orders. HSEsol then relaxes it again on a coarser k-mesh, and its energy is corrected to the usual mesh by the change that r²SCAN shows between the two. In HSE06, where we tested it, that leaves an error of about 2 meV per atom in an insulator, and up to 20 in a metal. Where both functionals give a crystal no moments and a gap of over 0.15 eV, and r²SCAN shows that the coarser mesh displaces its structure, that is corrected in the same way.", "caveats": ["Spin–orbit coupling, which is left out, may narrow this gap. In our tests on 186 insulators with lead, pooled over methods from PBE and r²SCAN to hybrids and G₀W₀, it took 0.3 eV off the gap in the median, and up to 1.4.", "HSEsol keeps HSE06's screening length, which HSE06's authors chose partly by its agreement with 13 solids' measured band gaps, and this crystal may have been among them."]}, "structure": {"cell": {"a": 13.635, "c": 17.169}, "sites": [["Cs", "6a", 0, 0, 0.25], ["Cs", "18e", 0.3759, 0, 0.25], ["Pb", "6b", 0, 0, 0], ["Br", "36f", 0.0285, 0.1923, 0.3984]], "relaxed_in": "HSEsol", "starting_structure": "a measured one from the Crystallography Open Database", "before_relaxation": {"space_group": "R-3c", "cell": {"a": 13.722, "c": 17.299}, "sites": [["Cs", "6a", 0, 0, 0.25], ["Cs", "18e", 0.3751, 0, 0.25], ["Pb", "6b", 0, 0, 0], ["Br", "36f", 0.029, 0.1926, 0.3985]]}}, "values": {"volume_Å3_per_atom": 41.89, "density_g_per_cm3": 4.39, "formation_energy_eV_per_atom": -1.715, "band_gap_eV": 4.65, "least_direct_gap_eV": 4.65, "magnetic_order": "none"}, "measured": ["Measured at an unlisted temperature: a = 13.722 Å and c = 17.299 Å (Chemistry of Materials, 2017; COD 4002857). The relaxed volume is 2.0% smaller. In the measured cell, the relaxed fractional coordinates put every atom within 0.02 Å of its measured place."], "notes_on_the_results": {"notes": ["Relaxed Cs₄PbBr₆: space group R-3c, 22 atoms in the primitive cell, 41.89 Å³ per atom, 4.39 g/cm³", "Neighbours: Cs1 has 6 Br at 3.54 Å [distorted CsBr₆ trigonal prism]. Cs2 has 8 Br at 3.67 to 3.78 Å. Pb has 6 Br at 3.01 Å [PbBr₆ octahedron]. Br has 1 Pb at 3.01 Å and 5 Cs at 3.54 to 3.78 Å.", "Formation energy: −1.715 eV per atom, from bcc Cs (space group Im-3m), fcc Pb (space group Fm-3m) and solid Br₂ (space group Cmce).", "Magnetism: no moments.", "r²SCAN had relaxed the crystal to 43.77 Å³ per atom.", "Band gap (HSEsol): 4.65 eV, direct, at Γ. The valence bands are as high at the zone-boundary point k = (0, 0, 1.5), to within 0.01 eV. Spin–orbit coupling, which is left out, may narrow this gap. In our tests on 186 insulators with lead, pooled over methods from PBE and r²SCAN to hybrids and G₀W₀, it took 0.3 eV off the gap in the median, and up to 1.4. On this structure r²SCAN's gap is 4.26 eV, and direct. Here k is in the reciprocal axes of the conventional cell."]}, "run_times": {"this_calculation": ["The learned potential PET-MAD, first guess at the structure, which DFT may not use (22 atoms): 13 s on 4 vCPUs (AMD EPYC).", "r²SCAN single point, 2 runs (22 atoms): 7 s (3×3×3 k-mesh, spin-polarised) and 7 s (54 k-points) on 16 vCPUs (AMD EPYC).", "r²SCAN single point (22 atoms, 4 k-points): 11 s on 4 vCPUs (Intel Xeon).", "r²SCAN relaxation, 2 runs (22 atoms): 6 s (3×3×3 k-mesh, 4 steps) and 11 s (54 k-points, 2 steps) on 16 vCPUs.", "HSEsol relaxation (22 atoms, 4 k-points, 5 steps): 5.1 min on 16 vCPUs (AMD EPYC).", "r²SCAN single point with band energies, 2 runs (22 atoms, 3×3×3 k-mesh): 8 s (bands at 6 k-points) and 13 s (bands at 24 k-points) on 16 vCPUs (Intel Xeon).", "HSEsol single point (22 atoms, 2×2×2 k-mesh): 46 s on 32 vCPUs (AMD EPYC).", "Together these used 2.0 vCPU-hours."]}}